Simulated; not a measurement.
{"formula": "PbS", "space_group": "Fm-3m", "property": "lattice thermal conductivity", "of": {"temperature_K": 300}, "method": {"name": "the phonons' Boltzmann equation with three-phonon, four-phonon and isotope scattering, and wave-like tunnelling between branches, on forces from r²SCAN+rVV10", "program": "The DFT code, phono3py 4.13 and FourPhonon 1.3, with our own scripts for the force constants", "known_error": "In our tests near 300 K, some in PBEsol, crystals that were too anharmonic for this method or had imaginary modes came out at 0.3 to 4 times the measured value."}, "notes": ["Wavevectors q are in the reciprocal axes of the conventional cell.", "The vibrations are calculated without spin–orbit coupling, which can shift them with such heavy atoms.", "The remaining notes are on the crystal's structure and ground state.", "The ground state's two gaps alone don't show whether spin–orbit coupling has inverted the bands.", "Without spin–orbit coupling, the gap in r²SCAN+rVV10 of a compound of Pb, Bi or Po can be far wider than the real one, as it is in PbTe and Bi₂Te₃.", "With spin–orbit coupling a gap in r²SCAN+rVV10 is usually too narrow, unless the bands are inverted, so it needn't be nearer the real one than the gap without."], "caution": "Some of these results are doubtful; see the notes after them.", "values": {"conductivity_W_per_m_K": null}, "structure": {"cell": {"a": 5.941}, "sites": [["Pb", "4a", 0, 0, 0], ["S", "4b", 0.5, 0.5, 0.5]], "relaxed_in": "r²SCAN+rVV10", "starting_structure": "a calculated one from the Materials Project"}, "measured": ["The measured thermal conductivity of the lattice is 2.48 W/(m K), at 300 K, by steady-state heat flow, on a piece of natural galena (Popov et al., Condensed Matter and Interphases, 2020).", "Defects scatter too, so a real sample's value tends to lie below a perfect crystal's."], "ground_state": {"method": "r²SCAN+rVV10", "program": "dft", "energy_above_hull_meV_per_atom": 0, "magnetic_order": "none"}, "notes_on_the_results": {"notes": ["The conductivity isn't settled, since at 300 K the calculated widths of its phonons are on average 9.8% of their frequencies, and we trust this perturbation theory only up to 8%. The fitted force constants give no imaginary phonon.", "The solution itself came to 1.73 W/(m K), as a mean over directions. That and the figures below may be far off, and count as no values. In our tests, crystals that were too anharmonic mostly came out at 0.4 to 0.9 times their measured conductivities, but CuI at 4 times. The force constants were fitted to the forces in 72 randomly displaced supercells, with Born charges found by perturbation theory with r²SCAN.", "The heat capacity is 1.53 MJ/(m³ K). In displacements as large as classical thermal motion's, the cubic forces are 23% of the harmonic ones. The strongest bonds set that figure, which says little of a loosely held atom. Over all the modes, most of which carry little heat, the phonons' widths are on average 9.8% of their frequencies. Four-phonon collisions make 19% of the scattering of those that carry the heat.", "Half of the heat is carried by phonons below 87 cm⁻¹, and nine tenths below 170, in a spectrum that reaches 241. Half is carried by free paths of over 1.5 nm, in modes that hold 27% of the heat capacity. Half is carried by phonons that are faster than 2.6 km/s, and half by those that live longer than 0.87 ps. These medians follow whichever modes still carry the heat, so more scattering can raise them.", "By frequency, in steps of 20 cm⁻¹ from zero, the shares of the heat are 10, 16, 12, 9, 6, 11, 14, 8, 8 and 4%, with 3% above 200. By branch, counted from the lowest at each wavevector, they are 20, 12, 20, 21, 18 and 9%.", "These are the 8 modes with the largest shares of the heat on this mesh of 9,261 wavevectors, each with its number of equivalent wavevectors, its frequency, speed and lifetime, and their joint share: branch 3 at q = (1/21, 1/21, 1/21), ×8, 15 cm⁻¹, 3.3 km/s, 15 ps, 1.3%; branch 1 at q = (2/21, 2/21, 0), ×12, 11 cm⁻¹, 1.4 km/s, 66 ps, 1.2%; branch 1 at q = (2/21, 0, 0), ×6, 8 cm⁻¹, 1.4 km/s, 97 ps, 1.1%; branch 2 at q = (2/21, 0, 0), ×6, 8 cm⁻¹, 1.4 km/s, 97 ps, 1.1%; branch 1 at q = (4/21, 2/21, 0), ×24, 17 cm⁻¹, 1.3 km/s, 39 ps, 1.0%; branch 1 at q = (5/21, 1/7, 1/21), ×48, 23 cm⁻¹, 1.6 km/s, 14 ps, 1.0%; branch 2 at q = (1/7, 1/21, 1/21), ×24, 16 cm⁻¹, 2.0 km/s, 14 ps, 0.9%; branch 1 at q = (1/7, 1/21, 1/21), ×24, 15 cm⁻¹, 1.8 km/s, 15 ps, 0.8%. The modes nearest Γ also stand for the longer waves that the mesh misses, so their shares, and those of the lowest frequencies, depend on the mesh. The four-phonon rates are sampled at random, so the lifetime and share of a mode that is scattered mostly that way can be far off.", "It would be 23% higher without four-phonon scattering, the same with one isotope of each element, and 5% lower by relaxation times, which treat every collision as resisting the flow. Tunnelling between modes gives 10% of it, or 0.18 W/(m K), which is left out of the shares of the heat above. Our own correction for the longest sound waves, which phono3py's mesh samples poorly, gives 2% of the conductivity. In grains of 100 nm, whose walls scatter every phonon, it is 1.62 W/(m K), or 94% as much. That includes 0.18 W/(m K) of tunnelling, which was calculated again with the walls' scattering added to the modes' widths. Of the heat in those grains, tunnelling aside, half is carried below 101 cm⁻¹ and nine tenths below 172, and the lowest three branches carry 49%. Tunnelling isn't calculated again for the mean values without four-phonon scattering and with one isotope of each element, but is held at 0.18 W/(m K).", "By the fitted force constants, the lowest optical mode at Γ is 64 cm⁻¹, with 87% of its kinetic energy on S and 13% on Pb; and the lowest mode of the waves that double the cell, at X, is 42 cm⁻¹, moving the atoms mostly across the wavevector, with 98% of its kinetic energy on Pb. A mode can be low because its atoms are heavy, so these shares needn't show which atom is held most loosely.", "At 300 K its phonons are strongly damped. Heat then also shifts their frequencies, which is left out, and can change the value by a third or more.", "A separate calculation of its harmonic spectrum, by frozen waves, found no imaginary mode at its own wavevectors.", "The remaining notes are on the crystal's structure and ground state.", "The crystal's relaxation began in space group R3m with 2 atoms in the primitive cell, and ended within 0.03 Å of the higher symmetry of space group Fm-3m."]}, "run_times": {"this_property": ["Drawing of randomly displaced supercells: 1 s on 4 vCPUs (AMD EPYC).", "r²SCAN+rVV10 single point, 76 runs: from 6 s (24 atoms, 16 k-points) to 21 s (30 atoms, 3×3×3 k-mesh) on 16 vCPUs, summing to 15 min.", "r²SCAN DFPT permittivity and Born charges with their ground state (2 atoms, 9×9×9 k-mesh, further k-points of its own for the field's response): 82 s on 4 vCPUs (AMD EPYC).", "phono3py and FourPhonon, phonon Boltzmann transport with three-phonon scattering and randomly sampled four-phonon processes, after a fit of force constants to given forces (2 atoms, 9,261 three-phonon q-points): 86 s on 16 vCPUs (Intel Xeon).", "Together these used 4.5 vCPU-hours."]}}